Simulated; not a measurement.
{"formula": "Pr(OH)3", "space_group": "P6_3/m", "property": "electric field gradients and quadrupole couplings", "method": {"name": "r²SCAN", "program": "our DFT code", "known_error": "In our tests on 74 crystals, 83 quadrupole couplings of various elements lay typically 10% from the measured ones, and within 25% four times in five, though small ones can be far off."}, "notes": ["The gradients are for atoms at rest. Vzz is the tensor's principal value of largest size. A coupling is the size of eQVzz/h, for the isotope's tabulated quadrupole moment Q (Stone, IAEA, INDC(NDS)-0833, 2021).", "Our tests had no ²H. Where water or a CH₃, NH₃ or NH₄ group turns, a measured coupling is an average, and can be far smaller.", "Any hyperfine field from the 4f moments of Pr is left out.", "The remaining notes are on the crystal's structure and ground state.", "Pr is calculated as trivalent, with its 4f electrons held in the core, so their moment and levels are left out. Its PAW file is pslibrary's, regenerated with an added f projector that was set by agreement with VASP.", "Pr's filled 4f level can really lie above the anions' bands, and narrow the gap greatly.", "The gap in r²SCAN is usually too narrow, unless a real 4f level lies inside it."], "caution": "The crystal's structure or ground state is in some doubt; see the notes after the results.", "values": {"sites": {"Pr": {"Vzz_1e21_V_per_m2": null}, "O": {"Vzz_1e21_V_per_m2": 13.1, "asymmetry": 0.05, "Vzz_axis": "at right angles to c (towards a neighbouring H)", "isotope": "17O", "quadrupole_coupling_size_MHz": 8.1, "highest_NQR_line_MHz": 2.43}, "H": {"Vzz_1e21_V_per_m2": 4.57, "asymmetry": 0.01, "isotope": "2H", "quadrupole_coupling_size_MHz": 0.316, "highest_NQR_line_MHz": 0.238}}}, "structure": {"cell": {"a": 6.494, "c": 3.773}, "sites": [["Pr", "2c", "1/3", "2/3", 0.25], ["O", "6h", 0.3921, 0.0819, 0.25], ["H", "6h", 0.2749, 0.1313, 0.25]], "relaxed_in": "r²SCAN", "starting_structure": "a calculated one from the Materials Project"}, "ground_state": {"method": "r²SCAN", "program": "our DFT code", "energy_above_hull_meV_per_atom": 0, "magnetic_order_without_4f_moments": "none"}, "notes_on_the_results": {"notes": ["In 10²¹ V/m², Vzz comes out as −5.26 (asymmetry 0.00) at Pr. That isn't given as a value, since the 4f electrons are frozen as a round shell, which leaves out their own gradient.", "Among the atoms of O, Vzz lies along 3 different directions.", "By Löwdin's projections, O's p orbital along the axis of Vzz holds 1.47 electrons, and the two across it 1.79 each on average. These counts move charge from anions to cations, so they compare only between sites with like neighbours, and to about 0.03 electron. In our tests such counts followed large changes of a gradient, but not always those of about 10%.", "The remaining notes are on the crystal's structure and ground state.", "Learned potentials relaxed some other structures of this formula and put them higher, and DFT didn't calculate them, so one may still be lower."]}, "run_times": {"this_property": ["Our DFT code, r²SCAN single point with electric field gradients (14 atoms, 360 k-points): 8 s on 4 vCPUs (AMD EPYC).", "Our DFT code, r²SCAN single point (14 atoms, 360 k-points): 7 s on 4 vCPUs (AMD EPYC).", "Together these used 60 vCPU-seconds."]}}